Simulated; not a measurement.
{"formula": "La3IrPt2Ga3", "space_group": "P-62m", "property": "Mössbauer parameters", "of": {"nucleus": "193Ir"}, "method": {"name": "r²SCAN", "program": "dft", "known_error": "These runs use's own PAW data, which differ from the ground state's."}, "notes": ["Spin–orbit coupling is left out, which can move the gradients at and beside Ir and Pt. In our tests it moved some heavy elements' by next to nothing, and Bi's in Bi₂Se₃ by over half."], "values": {"sites": {"Ir": {"isomer_shift_mm_per_s": 0.62, "quadrupole_splitting_mm_per_s": -3.21, "Vzz_1e21_V_per_m2": -20.8, "asymmetry": 0, "Vzz_axis": "along c"}}}, "structure": {"cell": {"a": 7.295, "c": 4.205}, "sites": [["La", "3f", 0.4139, 0, 0], ["Ir", "1a", 0, 0, 0], ["Pt", "2d", "1/3", "2/3", 0.5], ["Ga", "3g", 0.7769, 0, 0.5]], "relaxed_in": "r²SCAN", "starting_structure": "a guess, made by putting other elements into another crystal's structure, and relaxing or resizing it with learned potentials"}, "ground_state": {"method": "r²SCAN", "program": "dft", "energy_above_hull_meV_per_atom": 0, "magnetic_order": "none"}, "notes_on_the_results": {"notes": ["The parameters are for atoms at rest. Velocities are for the γ ray of 73 keV. The splitting has the sign of eQVzz, for the ground level's tabulated quadrupole moment Q of +751 mb (Stone, IAEA, INDC(NDS)-0833, 2021).", "By Löwdin's projections in the DFT code, Ir's d orbitals hold 8.03 electrons, and dxy + dx²−y² − (dxz + dyz)/2 − dz² is +0.10, with z along the axis of Vzz. These counts move charge from anions to cations, so they compare only between sites with like neighbours, and to about 0.03 electron. A positive imbalance makes Vzz more positive, but uneven p orbitals, which aren't counted, often outweigh it.", "The isomer shift is against Ir metal, from the density at the nucleus by a straight line that is fitted to the measured shifts of 7 sites. So few sites make the known error itself unsure, and five of them are complex ions, which we calculated in salts of our own choice."]}, "run_times": {"this_property": ["r²SCAN single point with electric field gradients (9 atoms, 2,420 k-points): 1.9 min on 4 vCPUs (Intel Xeon).", "r²SCAN single point with electric field gradients on a coarser k-mesh as a check (9 atoms, 1,215 k-points): 36 s on 4 vCPUs (Intel Xeon).", "r²SCAN single point (9 atoms, 588 k-points): 48 s on 4 vCPUs (AMD EPYC).", "Together these used 13 vCPU-minutes."]}}